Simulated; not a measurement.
{"formula": "Cr2RhB2", "space_group": "Immm", "property": "plasma frequency and Fermi velocity", "method": {"name": "r²SCAN", "program": "The DFT code and BoltzTraP2 26.3.1", "known_error": "In our tests on 28 metals, its plasma frequencies missed the measured ones by 13% in the median and were mostly too high, most of all in the magnets Fe and FeSn, at 1.7 and 2.6 times the measured."}, "notes": ["BoltzTraP2 interpolated the bands from 677 irreducible k-points. The sums over the Fermi surface are at 300 K, without spin–orbit coupling. The plasma frequency is Drude's, unscreened. All electrons are taken to have one mean free path λ, which isn't calculated. Correlations that make electrons heavier are left out.", "These are the figures of the magnetic order that is given, and can change much with that order.", "The remaining notes are on the crystal's structure and ground state.", "r²SCAN puts the magnetic metals Cr, Fe and Co too low in energy beside many of their compounds, so one that has been made can seem unstable, most of all where that element is among its competing phases.", "r²SCAN can give a metal moments that are too large, or that the real one lacks, and can choose the wrong order."], "values": {"plasma_frequency_eV": 2.4, "rms_fermi_velocity_1e5_m_per_s": 2.26, "resistivity_times_mean_free_path_1e-16_ohm_m2": 20.7, "lowest_plasma_frequency_eV": 2.06, "highest_plasma_frequency_eV": 2.76, "resistivity_times_mean_free_path_along_best_axis_1e-16_ohm_m2": 16.2, "resistivity_times_mean_free_path_along_worst_axis_1e-16_ohm_m2": 24.3}, "structure": {"cell": {"a": 2.873, "b": 4.837, "c": 7.488}, "sites": [["Cr", "4i", 0, 0, 0.3046], ["Rh", "2b", 0, 0.5, 0.5], ["B", "4g", 0, 0.3277, 0]], "relaxed_in": "r²SCAN", "starting_structure": "a guess, made by putting other elements into a known structure and scaling its cell"}, "ground_state": {"method": "r²SCAN", "program": "dft", "energy_above_hull_meV_per_atom": 111, "magnetic_order": "antiferromagnetic"}, "notes_on_the_results": {"notes": ["The plasma frequency is 2.76 eV along a, 2.31 along c and 2.06 along b, with a root mean square of 2.40. On their own k-mesh, these sums have 0.45 states per eV and atom at the Fermi level.", "The resistivity times λ is 16.2 × 10⁻¹⁶ Ω m² along a, 23.7 along c and 24.3 along b, with a harmonic mean of 20.7."]}, "run_times": {"this_property": ["r²SCAN single point with band energies, 3 runs (5 atoms, 1,728 k-points, spin-polarised): from 13 s (bands at 244 k-points) to 19 s (bands at 677 k-points) on 16 vCPUs (AMD EPYC), summing to 49 s.", "BoltzTraP2, band interpolation and Boltzmann transport, 2 runs (5 atoms, 4 bands): 5 s (244 irreducible k-points) and 7 s (677 irreducible k-points) on 4 vCPUs (AMD EPYC).", "Together these used 14 vCPU-minutes."]}}